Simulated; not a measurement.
{"formula": "NaTlIn2Cl4", "space_group": "P2/m", "property": "spin–orbit splittings at the band edges", "method": {"name": "r²SCAN with spin–orbit coupling", "program": "dft", "known_error": "In our tests on 11 semiconductors with no atom heavier than tellurium, r²SCAN's split-off energies were typically 5% under the measured ones (in Carrier and Wei, arXiv:cond-mat/0403409), while its gaps are usually too narrow, and its spin splittings have had only one test against measurement (Sakano et al., arXiv:1205.3005)."}, "notes": ["The bands, and so the gap, were made self-consistent with spin–orbit coupling, with no atom moved.", "The crystal has an inversion, which with time reversal keeps every level twofold, so no band's spins are split.", "Coordinates of k are in the reciprocal axes of the conventional cell.", "The remaining notes are on the crystal's structure and ground state.", "Without spin–orbit coupling, the gap in r²SCAN+rVV10 of a halide of Tl or Pb is typically about 10% too narrow."], "structure": {"cell": {"a": 7.571, "b": 4.251, "c": 7.673, "beta": 108.17}, "sites": [["Na", "1a", 0, 0, 0], ["Tl", "1e", 0.5, 0.5, 0], ["In", "1f", 0, 0.5, 0.5], ["In", "1g", 0.5, 0, 0.5], ["Cl", "2m", 0.2307, 0, 0.7651], ["Cl", "2n", 0.2231, 0.5, 0.2251]], "relaxed_in": "r²SCAN+rVV10", "starting_structure": "a calculated one from the Alexandria database"}, "values": {"r²SCAN_gap_without_the_coupling_eV": 1.49, "r²SCAN_gap_with_the_coupling_eV": 1.42, "valence_top_at": "Γ", "conduction_bottom_at": "zone-boundary point k = (0.5, 0.5, −0.5)", "valence_spin_splitting_meV": 0, "valence_spin_splitting_coefficient_α_eV_Å": 0, "conduction_spin_splitting_meV": 0, "conduction_spin_splitting_coefficient_α_eV_Å": 0}, "ground_state": {"method": "r²SCAN+rVV10", "program": "dft", "energy_above_hull_meV_per_atom": 93, "magnetic_order": "none"}, "notes_on_the_results": {"notes": ["Without the coupling, neither edge is a threefold level that lies clear of the other bands, so no split-off energy is given."]}, "run_times": {"this_property": ["r²SCAN single point, 2 runs (8 atoms): 14 s (48 k-points) and 14 s (168 k-points) on 4 vCPUs (Intel Xeon).", "r²SCAN single point with band energies, 3 runs (8 atoms, 48 k-points): from 11 s (bands at 21 k-points) to 20 s (bands at 109 k-points) on 4 vCPUs (Intel Xeon), summing to 42 s.", "r²SCAN+SOC single point with band energies (8 atoms, 48 k-points, with a search for the band edges over many further k-points): 12 s on 16 vCPUs (Intel Xeon).", "Together these used 7.9 vCPU-minutes."]}}